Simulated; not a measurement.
{"material": "amorphous Sn₆₃Zn₂₆In₁₁ oxide", "nominal_atomic_percent": {"In": 4.1, "O": 62.76, "Sn": 23.46, "Zn": 9.68}, "how_its_cells_were_made": "The learned potential PET-MAD-S 1.6 cooled 6 melts of about 100 atoms (starting temperature 3300 to 3900 K) at 73 to 85 K/ps, with its pressure corrected to DFT's, to 45% of their starting temperature, and then to 300 K in a few ps. VASP, in r²SCAN+rVV10 without spin, then relaxed each glass's atoms and volume at 0 K. Springs kept the hot anions from pairing. So fast a quench leaves more disorder than a real glass has, and the composition may really crystallise or unmix.", "cells": 6, "density": {"method": "The volume that VASP's r²SCAN+rVV10 gave after the learned potential's quench.", "known_error": "It was 4% from the measured density (root mean square) in 45 oxide glasses and dense films.", "g_per_cm3": 6.47}, "thermal_conductivity": {"method": "Calculated by the harmonic theory of Allen and Feldman, in r²SCAN+rVV10 without spin, by our plane-wave PAW DFT code. That relaxed each cell's atoms again at its volume, to 0.003 eV/Å, and found its force constants by perturbation theory, at 500 eV and Γ. They were interpolated to 4×4×4 wavevectors, with the long-ranged forces of the Born charges. A mode's diffusivity sums its couplings to the others by the heat flux, and we gave that sum's delta function a Gaussian's standard deviation of 0.99 to 1.1 meV, which is four spacings of the lower half of the modes. The modes have Bose–Einstein statistics, and the structure is frozen at every temperature. Anharmonicity, the long free paths of sound waves, any electrons' heat and a film's interfaces are left out.", "known_error": "It usually reads low, and it failed its check on films. For about 55 bulk oxide glasses at room temperature, it gave a median 0.8 of the measured value, and 0.65 to 1.1 for eight in ten. About a quarter of those were measured as diffusivities, which we multiplied by our own heat capacities. For 19 oxide and nitride films the median was 0.8 too, but that range was 0.5 to 1.6, and it predicted the changes between one laboratory's films no better than assuming none. In–Zn and In–Ga–Zn oxides read 0.45 to 0.75, and no oxide of Hf or Zr could be checked. Other temperatures are nearly unchecked, and the cold values can be much lower still, as Si₃N₄'s was at 100 K.", "numerical_tests": "In tests on three to fourteen oxide cells each, other k-points, a higher cutoff or HSE06 moved the value at 300 K by under 2%. Twice the atoms moved Al₂O₃'s by 2%, and SiO₂'s by −1 ± 8%. VASP's force constants, with our own sum, agreed within 3% in two cells.", "cautions": ["Some of these results are doubtful; see the notes after them."], "at_300_k_w_per_m_k": 0.815, "its_standard_error_over_the_cells": 0.01, "by_cell_at_300_k_w_per_m_k": {"1": 0.841, "2": 0.836, "3": 0.803, "4": 0.792, "5": 0.833, "6": 0.785}, "thermal_diffusivity_at_300_k_mm2_per_s": 0.322, "by_temperature_w_per_m_k": {"100 K": 0.453, "150 K": 0.598, "200 K": 0.697, "250 K": 0.766, "300 K": 0.815, "400 K": 0.874, "500 K": 0.907, "600 K": 0.926}, "notes_on_the_results": {"cautions": ["In cell 6, the Bragg reflections are near or over our limit for a glass, so there may be some crystalline order.", "In cell 6, some interpolated modes away from Γ are imaginary, and are left out."]}}, "minimum_thermal_conductivity": {"method": "Cahill and Pohl's formula, for comparison, with the speeds of sound from Voigt's averages of VASP's r²SCAN+rVV10 elastic constants. For those a learned potential proposed how the ions follow a strain.", "known_error": "For about 75 oxides and nitrides, the value at 300 K was a median 1.0 times the measured one, and 0.7 to 1.6 for eight in ten. Such cells' Young's moduli average about a fifth under the measured ones, so the speeds are probably a tenth low.", "longitudinal_and_transverse_speeds_km_per_s": [5.19, 2.64], "at_300_k_w_per_m_k": 0.96, "at_high_temperature_w_per_m_k": 1.1}, "thermodynamics": {"method": "Our harmonic sums over the same r²SCAN+rVV10 modes of our DFT code, at constant volume.", "known_error": "They weren't checked against measurements. They leave out anharmonicity, expansion, the glass transition and the configurational entropy.", "heat_capacity_j_per_g_k": {"100 K": 0.17, "150 K": 0.25, "200 K": 0.311, "250 K": 0.357, "300 K": 0.391, "400 K": 0.434, "500 K": 0.458, "600 K": 0.472}, "vibrational_entropy_at_300_k_j_per_k_and_mole_of_atoms": 20.8, "zero_point_energy_mev_per_atom": 65.7}, "vibrations": {"method": "Our sums over the same harmonic r²SCAN+rVV10 modes and Allen–Feldman diffusivities of our DFT code, with the cells pooled. A participation ratio is 1 where all atoms share a mode's energy equally.", "known_error": "They weren't checked against measurements. In four cells of various glasses, VASP's wavenumbers agreed within about 5 cm⁻¹ (root mean square). So small a cell describes the lowest band poorly, and overstates a localised mode's participation ratio.", "columns": ["per cent of the modes", "their mean diffusivity in mm²/s", "per cent of the conductivity at 300 K", "their mean participation ratio at Γ", "per cent of the infrared intensity at Γ, by the Born charges of every cell"], "by_wavenumber_per_cm": {"0 to 50": [1.7, 0.903, 6.2, 0.16, 0.3], "50 to 100": [8.2, 0.486, 15.9, 0.27, 1.4], "100 to 150": [10.9, 0.431, 18.5, 0.32, 2.1], "150 to 200": [9.9, 0.403, 15.2, 0.38, 4.2], "200 to 250": [9.5, 0.313, 10.9, 0.4, 6.7], "250 to 300": [8.0, 0.245, 6.9, 0.39, 8.2], "300 to 350": [6.1, 0.212, 4.3, 0.32, 9.2], "350 to 400": [5.3, 0.192, 3.2, 0.24, 8.1], "400 to 450": [5.8, 0.209, 3.5, 0.24, 11.9], "450 to 500": [6.4, 0.244, 4.1, 0.26, 13.4], "500 to 550": [6.1, 0.255, 3.8, 0.25, 11.2], "550 to 600": [5.6, 0.234, 2.9, 0.23, 8.1], "600 to 650": [5.0, 0.214, 2.2, 0.21, 6.2], "650 to 700": [5.1, 0.176, 1.6, 0.18, 4.6], "700 to 750": [3.9, 0.11, 0.7, 0.1, 2.6], "750 to 800": [2.1, 0.051, 0.2, 0.06, 1.5], "800 to 850": [0.3, 0.032, 0.0, 0.02, 0.4]}}, "dielectric_response": {"method": "Perturbation theory in r²SCAN+rVV10 by our DFT code, on a shifted 2×2×2 mesh, with the ions' part from the harmonic modes at Γ. One soft mode can dominate that part in a cell, so these are medians over every cell.", "known_error": "These weren't themselves checked against measurements. In 356 oxide cells both constants were a median 2% above those of a method in VASP, whose static constant erred by about 25% against measured oxides. That one was 1.6 to 1.8 times too high for five of nine films with much La or Zr, and only 0.4 to 0.6 of the four highest measured constants, those of Nb₂O₅, SrTa₂O₆, LaLuO₃ and a bismuth borate.", "electronic_dielectric_constant": 4.34, "static_dielectric_constant": 15.6, "mean_born_charges_e": {"In": 3.33, "O": -2.08, "Sn": 4.06, "Zn": 2.22}}, "run_times": ["r²SCAN+rVV10 relaxation, perturbation theory with a field and Allen–Feldman sums in our DFT code, 6 runs (97 to 102 atoms): 530 to 678 s each on 16 vCPUs (AMD EPYC)."]}